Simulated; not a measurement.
{"material": "amorphous SiO₂/largely crystalline HfO₂ with an oxide layer of 50% Ti and 50% U", "family": "dipole layers between amorphous silica and largely crystalline hafnia", "design": {"dopant": "U", "codopant": "Ti", "share": 50}, "added_cations_1e14_per_cm2": {"Ti": 3.63, "U": 3.63}, "method": "Learned potentials made this structure. NEP89 quenched the two films, and PET-MAD relaxed them, and then, with every mass set to 25 u, melted the middle of the stack at 5000 K, held it at 3200 K for 4.5 ps, cooled it to 1400 K in 9 ps and then to 100 K, and relaxed it. r²SCAN at 500 eV (PAW, Γ point, dipole correction) then relaxed it for up to 12 steps, towards 0.12 eV/Å. Atoms tagged 0 stayed where the potentials put them, and those tagged 2 moved as one body. The undoped stacks' and crystalline oxides' values were calculated beforehand in the DFT code, with the same PAW files. A threshold shift is the vacuum step of a blank, which is the same stack with a layer of HfO₂, less this stack's.", "check_against_measurements": "This method missed its check: for six elements, differences between mean shifts were 0.32 V off, where 0.25 was allowed and predicting no change gives 0.44. That supports a large change's direction, and not its size. The other quantities are unchecked. Measured with Ti alone, in other stacks: about +0.25 V for 1 nm of its oxide (Maeng et al., Applied Physics Letters 96, 082905, 2010). No measured shift was compared for U.", "limits": "There is no silicon channel, gate metal or fixed charge, and the layer was put at the interface by hand. The potentials have no explicit long-range electrostatics. PET-MAD's energies favour large dipoles more than r²SCAN's do, so it probably exaggerates differences between layers. The slab's free faces can set its gap. The melt's height is fixed by an assumed volume for each oxide, which the added thickness mostly repeats.", "note": "This is one small glass. Its step scatters from glass to glass by 0.6 to 1.2 V, depending on the layer, so only the mean of many is a prediction. A state's shares are as the DFT code divides it among the atoms, and another division would give other shares.", "zero_of_the_shifts": "The blank only adds HfO₂ to HfO₂, which should shift nothing, yet its vacuum step lies 0.26 ± 0.05 V from that of the stack with no layer, for an unknown cause. So the zero of these shifts is unsure by about that much, and those from the blank were mostly more negative than the measured ones. This layer's mean shift is negative from the blank and positive from the stack with no layer, so the calculation doesn't show which way it moves a threshold.", "threshold_shift_of_all_cells_V": {"mean": -0.193, "standard_error": 0.068, "cells": 116, "mean_from_the_stack_with_no_layer": 0.072}, "r2SCAN": {"vacuum_step_hafnia_less_silica_eV": -1.72, "slab_gap_eV": 2.048, "highest_filled_state_shares": {"O": 0.88, "Si": 0.0, "Hf": 0.03, "U": 0.08, "Ti": 0.01}, "lowest_empty_state_shares": {"O": 0.09, "Si": 0.0, "Hf": 0.0, "U": 0.91, "Ti": 0.0}, "threshold_shift_V": 0.076, "largest_force_left_eV_per_angstrom": 0.083, "dopants": {"Ti": {"effective_coordination_number": 4.35, "oxygen_bond_angstrom": 1.863, "share_of_its_oxygens_on_Si": 0.17, "share_of_its_oxygens_on_Hf": 0.72}, "U": {"effective_coordination_number": 4.88, "oxygen_bond_angstrom": 2.041, "share_of_its_oxygens_on_Si": 0.14, "share_of_its_oxygens_on_Hf": 0.73}}, "Si_O_Si_bridges": 45, "oxygens_on_one_Si": 6, "O_O_bonds": 0}, "structure_from_the_learned_potentials": {"cell_angstrom": [10.5, 10.5, 29.0], "elements": "O Si Si O O Si Si O O Si O O Si O O O O O Si O O O O O O O O O Si O O Si O O O Si Si O O O Si O O O Si O O Si O O Si Si Si O Si O O O O Si O O Si Si Si O Si Si O O O O O O Hf O Hf Hf O O O O Hf Hf O Hf O O O O O O Hf Hf O O Hf Hf O O Hf O O Hf Hf O O O O Hf Hf O O Hf O O Hf O O O O O Hf O O Hf O Hf O Hf O O O O Hf O O O Hf O O O O Hf O O O O O O O U O O O O O O U Ti O Ti U O O O O O Ti U Ti O", "tags": "0111010000010110100011110101010100000000111101111010001110010101110110011122112221212211122212112211221222211112112111221212121112222212112211211111111111111111111111111111", "positions_angstrom": [[0.079, 10.281, 7.374], [8.404, 2.81, 10.896], [7.412, 5.656, 10.776], [1.139, 3.72, 9.554], [1.404, 2.57, 7.17], [6.84, 3.471, 8.786], [5.028, 10.358, 6.738], [2.867, 2.865, 5.06], [10.083, 4.404, 7.393], [9.795, 4.608, 5.782], [2.537, 8.238, 8.142], [8.32, 3.046, 9.305], [1.362, 2.436, 5.548], [8.428, 9.09, 11.432], [3.971, 0.57, 10.243], [9.0, 10.304, 5.215], [8.563, 6.718, 10.161], [5.268, 10.115, 8.317], [1.043, 3.939, 7.97], [8.203, 4.44, 5.431], [8.492, 9.223, 8.862], [6.743, 6.528, 11.952], [1.646, 1.692, 11.185], [10.249, 0.257, 12.375], [4.459, 1.349, 6.434], [0.112, 8.469, 9.904], [0.972, 0.906, 5.158], [4.106, 8.28, 10.152], [0.024, 10.211, 5.736], [1.849, 4.254, 12.107], [4.045, 9.175, 6.205], [4.663, 2.019, 10.564], [6.815, 3.069, 7.214], [0.403, 8.743, 5.215], [2.076, 5.134, 7.575], [9.358, 0.05, 8.426], [3.682, 5.298, 7.797], [0.218, 3.483, 5.021], [10.279, 6.094, 5.332], [7.656, 1.917, 5.095], [3.378, 6.809, 10.339], [1.393, 6.144, 13.895], [7.812, 4.19, 11.573], [3.561, 3.184, 10.473], [0.621, 7.326, 5.955], [4.018, 5.66, 9.358], [3.354, 6.427, 11.909], [4.793, 9.73, 9.834], [6.1, 9.752, 10.767], [2.228, 7.192, 5.744], [7.338, 10.323, 11.588], [4.264, 2.882, 5.906], [7.805, 0.562, 5.96], [8.265, 0.832, 7.505], [0.105, 1.253, 11.148], [5.758, 2.482, 9.462], [6.711, 5.013, 9.397], [6.435, 10.212, 5.956], [4.238, 3.925, 7.163], [2.529, 5.469, 12.959], [4.31, 6.599, 7.043], [1.799, 6.723, 9.922], [3.308, 7.849, 6.753], [2.006, 3.251, 10.858], [1.126, 7.733, 8.853], [10.086, 0.726, 9.699], [7.058, 3.302, 5.643], [8.994, 8.294, 10.113], [3.957, 5.441, 18.554], [5.545, 3.432, 5.026], [0.199, 7.421, 7.54], [3.682, 4.945, 13.993], [9.674, 7.071, 20.396], [7.167, 5.157, 18.679], [4.24, 3.668, 22.453], [0.358, 3.67, 23.927], [3.29, 0.086, 18.403], [2.834, 7.021, 17.827], [5.655, 5.423, 21.97], [3.126, 5.418, 22.165], [2.8, 0.166, 23.975], [1.594, 3.909, 19.452], [6.904, 1.917, 23.553], [0.3, 5.407, 19.853], [8.377, 5.418, 22.165], [6.904, 8.916, 23.553], [9.442, 8.51, 18.276], [4.177, 8.539, 18.186], [10.073, 4.32, 15.34], [8.049, 7.166, 23.977], [5.609, 3.671, 23.925], [5.653, 1.92, 21.968], [5.536, 5.493, 19.818], [1.655, 8.915, 23.555], [4.289, 0.165, 20.291], [9.551, 3.694, 20.302], [1.654, 5.416, 23.555], [4.241, 7.168, 22.454], [7.813, 1.297, 11.098], [8.907, 2.265, 13.912], [1.654, 1.917, 23.553], [0.359, 0.17, 23.926], [2.023, 1.593, 18.784], [9.492, 3.668, 22.453], [9.491, 7.169, 22.453], [0.358, 7.172, 23.929], [0.404, 1.921, 21.97], [9.769, 2.426, 18.1], [10.076, 0.202, 20.253], [8.241, 7.002, 18.033], [8.088, 3.937, 14.497], [3.127, 8.917, 22.165], [8.579, 0.254, 15.876], [0.331, 2.041, 19.734], [8.05, 0.166, 23.976], [1.189, 7.526, 16.45], [6.024, 2.325, 16.674], [4.883, 3.616, 20.334], [2.799, 7.164, 23.978], [3.126, 1.919, 22.164], [8.844, 5.73, 13.589], [8.376, 8.918, 22.165], [2.925, 3.561, 17.9], [2.8, 3.667, 23.978], [2.058, 5.207, 16.892], [9.49, 0.168, 22.452], [9.716, 5.352, 18.065], [5.682, 1.733, 19.826], [8.647, 6.747, 16.042], [4.24, 0.168, 22.452], [5.608, 0.172, 23.926], [0.405, 5.422, 21.971], [8.376, 1.919, 22.163], [5.608, 7.171, 23.928], [0.209, 8.801, 19.716], [0.405, 8.921, 21.969], [6.684, 8.219, 17.532], [1.802, 9.347, 18.711], [6.905, 5.416, 23.555], [5.655, 8.921, 21.97], [4.587, 7.252, 20.369], [5.552, 10.495, 18.11], [8.05, 3.666, 23.977], [5.295, 9.156, 16.426], [4.443, 2.117, 18.162], [2.415, 2.496, 16.255], [6.28, 2.794, 14.542], [3.344, 10.229, 16.378], [9.91, 2.701, 11.407], [5.366, 1.936, 12.014], [9.158, 8.592, 14.071], [9.358, 0.243, 14.242], [6.937, 0.047, 20.225], [3.764, 1.125, 13.962], [7.778, 3.538, 16.46], [7.05, 7.328, 19.896], [5.775, 0.57, 15.626], [4.776, 3.959, 16.497], [0.332, 5.979, 15.774], [2.51, 1.016, 15.282], [1.542, 6.892, 19.359], [8.512, 3.674, 18.2], [7.649, 7.204, 13.972], [6.478, 5.475, 14.692], [6.277, 8.363, 14.707], [7.045, 2.44, 18.553], [4.269, 7.032, 16.098], [0.854, 0.454, 14.878], [5.566, 1.313, 13.736], [5.932, 8.938, 19.702], [4.747, 5.412, 15.356], [7.038, 0.046, 13.176]]}, "structure_after_r2SCAN": {"cell_angstrom": [10.5, 10.5, 29.0], "elements": "O Si Si O O Si Si O O Si O O Si O O O O O Si O O O O O O O O O Si O O Si O O O Si Si O O O Si O O O Si O O Si O O Si Si Si O Si O O O O Si O O Si Si Si O Si Si O O O O O O Hf O Hf Hf O O O O Hf Hf O Hf O O O O O O Hf Hf O O Hf Hf O O Hf O O Hf Hf O O O O Hf Hf O O Hf O O Hf O O O O O Hf O O Hf O Hf O Hf O O O O Hf O O O Hf O O O O Hf O O O O O O O U O O O O O O U Ti O Ti U O O O O O Ti U Ti O", "tags": "0111010000010110100011110101010100000000111101111010001110010101110110011122112221212211122212112211221222211112112111221212121112222212112211211111111111111111111111111111", "positions_angstrom": [[0.079, 10.281, 7.374], [8.441, 2.71, 10.879], [7.484, 5.565, 10.759], [1.152, 3.688, 9.546], [1.404, 2.57, 7.17], [6.872, 3.409, 8.787], [5.028, 10.358, 6.738], [2.867, 2.865, 5.06], [10.083, 4.404, 7.393], [9.795, 4.608, 5.782], [2.537, 8.238, 8.142], [8.354, 2.971, 9.292], [1.362, 2.436, 5.548], [8.475, 9.009, 11.406], [3.997, 0.522, 10.264], [9.0, 10.304, 5.215], [8.605, 6.653, 10.132], [5.268, 10.115, 8.317], [1.043, 3.939, 7.97], [8.203, 4.44, 5.431], [8.518, 9.197, 8.853], [6.839, 6.415, 11.969], [1.694, 1.638, 11.151], [10.351, 0.127, 12.318], [4.459, 1.349, 6.434], [0.142, 8.433, 9.902], [0.972, 0.906, 5.158], [4.103, 8.248, 10.154], [0.024, 10.211, 5.736], [1.857, 4.192, 12.062], [4.045, 9.175, 6.205], [4.702, 1.968, 10.56], [6.815, 3.069, 7.214], [0.403, 8.743, 5.215], [2.076, 5.134, 7.575], [9.358, 0.05, 8.426], [3.682, 5.298, 7.797], [0.218, 3.483, 5.021], [10.279, 6.094, 5.332], [7.656, 1.917, 5.095], [3.39, 6.773, 10.334], [1.514, 5.979, 13.928], [7.861, 4.093, 11.56], [3.606, 3.141, 10.465], [0.621, 7.326, 5.955], [4.036, 5.632, 9.356], [3.38, 6.374, 11.903], [4.804, 9.689, 9.821], [6.133, 9.659, 10.722], [2.228, 7.192, 5.744], [7.375, 10.219, 11.534], [4.264, 2.882, 5.906], [7.805, 0.562, 5.96], [8.265, 0.832, 7.505], [0.162, 1.18, 11.132], [5.796, 2.411, 9.452], [6.748, 4.944, 9.405], [6.435, 10.212, 5.956], [4.238, 3.925, 7.163], [2.612, 5.344, 12.918], [4.31, 6.599, 7.043], [1.814, 6.686, 9.909], [3.308, 7.849, 6.753], [2.042, 3.193, 10.816], [1.143, 7.705, 8.844], [10.116, 0.696, 9.686], [7.058, 3.302, 5.643], [9.03, 8.235, 10.076], [4.0, 5.074, 18.468], [5.545, 3.432, 5.026], [0.199, 7.421, 7.54], [3.791, 4.725, 13.862], [9.68, 6.71, 20.231], [7.24, 4.811, 18.619], [4.276, 3.307, 22.334], [0.394, 3.31, 23.809], [3.333, -0.21, 18.29], [2.913, 6.674, 17.765], [5.691, 5.062, 21.852], [3.162, 5.057, 22.046], [2.836, -0.194, 23.857], [1.662, 3.574, 19.38], [6.94, 1.556, 23.435], [0.388, 5.069, 19.749], [8.413, 5.057, 22.047], [6.94, 8.556, 23.435], [9.494, 8.243, 18.176], [4.216, 8.24, 18.095], [10.17, 4.032, 15.275], [8.085, 6.805, 23.858], [5.645, 3.31, 23.807], [5.689, 1.56, 21.849], [5.594, 5.117, 19.723], [1.691, 8.554, 23.436], [4.334, -0.161, 20.17], [9.6, 3.348, 20.172], [1.69, 5.056, 23.437], [4.277, 6.807, 22.336], [7.846, 1.199, 11.071], [8.94, 2.034, 13.825], [1.69, 1.556, 23.435], [0.395, -0.19, 23.808], [2.087, 1.302, 18.677], [9.528, 3.307, 22.335], [9.527, 6.808, 22.335], [0.394, 6.811, 23.811], [0.44, 1.561, 21.851], [9.861, 2.09, 17.965], [10.116, -0.133, 20.15], [8.341, 6.684, 18.084], [8.168, 3.697, 14.452], [3.163, 8.556, 22.047], [8.636, 0.062, 15.768], [0.383, 1.693, 19.619], [8.086, -0.194, 23.857], [1.232, 7.218, 16.463], [6.102, 2.062, 16.589], [4.942, 3.254, 20.22], [2.835, 6.804, 23.859], [3.162, 1.559, 22.046], [8.979, 5.532, 13.588], [8.412, 8.558, 22.047], [2.986, 3.224, 17.813], [2.836, 3.306, 23.86], [2.073, 4.87, 16.819], [9.526, -0.192, 22.334], [9.793, 5.034, 17.975], [5.756, 1.371, 19.712], [8.733, 6.456, 16.036], [4.276, -0.192, 22.334], [5.644, -0.189, 23.807], [0.442, 5.061, 21.852], [8.413, 1.558, 22.045], [5.644, 6.81, 23.81], [0.264, 8.479, 19.612], [0.441, 8.56, 21.851], [6.728, 7.878, 17.536], [1.853, 9.074, 18.649], [6.941, 5.056, 23.436], [5.691, 8.56, 21.852], [4.614, 6.88, 20.236], [5.611, 10.193, 18.009], [8.086, 3.306, 23.859], [5.369, 8.898, 16.357], [4.527, 1.811, 18.062], [2.547, 2.147, 16.145], [6.342, 2.574, 14.494], [3.425, 9.886, 16.27], [9.941, 2.608, 11.412], [5.422, 1.864, 11.998], [9.226, 8.351, 14.051], [9.442, 0.03, 14.156], [6.998, -0.346, 20.104], [3.821, 0.788, 13.819], [7.864, 3.26, 16.389], [7.107, 6.971, 19.881], [5.814, 0.332, 15.551], [4.843, 3.685, 16.411], [0.378, 5.704, 15.727], [2.606, 0.675, 15.169], [1.606, 6.588, 19.295], [8.599, 3.33, 18.134], [7.742, 6.974, 13.974], [6.587, 5.248, 14.655], [6.342, 8.126, 14.679], [7.139, 2.098, 18.465], [4.325, 6.704, 16.05], [0.912, 0.149, 14.843], [5.618, 1.101, 13.667], [5.957, 8.564, 19.596], [4.829, 5.127, 15.272], [7.081, -0.113, 13.127]]}, "run_times": ["melt and quench of 2 cells with the learned potential PET-MAD, 64 runs (172 atoms): 2,239 to 7,518 s each on 4 vCPUs (AMD EPYC, Intel Xeon).", "r²SCAN relaxation, 127 runs (172 atoms): 419 to 7,161 s each on 16 vCPUs (AMD EPYC, Intel Xeon).", "HSE06 single point, 3 runs (172 atoms): 728 to 854 s each on 16 vCPUs (AMD EPYC)."]}